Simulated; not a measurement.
{"formula": "AgAu6Ge", "space_group": "P4/mmm", "property": "Bader charges", "method": {"name": "r²SCAN, with Bader's analysis of the density", "program": "our DFT code", "known_error": "In our tests on over 100 crystals, our DFT code's and VASP's mean charges of an element differed by 0.01 e in the median, and by about 0.3 e at most, in perchlorates, where our DFT code's match a calculation with all the electrons."}, "notes": ["Sites are numbered by element in the order of the structure's list, and are given only where an element's atoms differ by 0.05 e or more.", "A Bader charge is not an oxidation state: in a salt it's usually smaller, and in an alloy it also counts how the atoms share the space.", "Our own script averages the atoms' charges, and gives any maximum of the density on a bond between two like atoms of a non-metal or metalloid to those atoms.", "Electrons between the atoms, as in an electride, count as an atom's unless the density has a maximum there.", "The values leave out spin–orbit coupling."], "structure": {"cell": {"a": 4.111, "c": 8.338}, "sites": [["Ag", "1a", 0, 0, 0], ["Au", "1c", 0.5, 0.5, 0], ["Au", "1d", 0.5, 0.5, 0.5], ["Au", "4i", 0, 0.5, 0.2485], ["Ge", "1b", 0, 0, 0.5]], "relaxed_in": "r²SCAN", "starting_structure": "a calculated one from the Alexandria database"}, "values": {"mean_charges_e": {"Ag": 0.3, "Au": -0.13, "Ge": 0.47}, "charges_of_unlike_sites_e": {"Au1": -0.09, "Au2": -0.16, "Au3": -0.13}, "mean_basin_volumes_Å3": {"Ag": 15.2, "Au": 18.4, "Ge": 15.3}}, "ground_state": {"method": "r²SCAN", "program": "our DFT code", "energy_above_hull_meV_per_atom": 92, "magnetic_order": "none"}, "run_times": {"this_property": ["Our DFT code, r²SCAN single point with Bader charges (8 atoms, 576 k-points): 19 s on 4 vCPUs (AMD EPYC)."]}}